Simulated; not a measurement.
{"formula": "Ba2Cu5F14", "space_group": "C2/c", "property": "orbital make-up of the electronic states", "method": {"name": "r²SCAN+U (U = 3 eV on Cu), with Löwdin's projections of the states", "program": "our DFT code", "known_error": "In our tests on eleven compounds of Cr to Ni, VASP's U, which acts on other orbitals than our DFT code's, gave the d states 1 to 9 points more of the valence edge, in one made the lowest empty state another band's, and moved the d states' centre up by up to 0.4 eV and the anion's p down by up to 0.6 in the five where those were compared, while another choice of orbitals often changes a share by 10 to 60% of itself."}, "notes": ["Our DFT code projects the states on free atoms' orbitals, made orthogonal by Löwdin's method, and our own script averages over energy, so counts and shares are approximate.", "A shell's centre is the mean energy of the middle 80% of its filled states, over all its element's atoms, and its marks are the means around their 10% and 90% points. Its count includes its share of the bonds, so a formally empty shell has one too.", "What a shell has below the lowest energy that is counted, as in the 2s bands of N, O and F, is left out, so its count can be short.", "Energies are from the valence-band top, and states are counted down to −12 eV, or −17 for Ba 5p. A shell may have gaps between its marks, so its centre is a mean and needn't be a level. Weight in a distant band can pull a mark far out, and the centre too.", "The U lowers the filled states of the shell that it acts on and raises the empty ones, so these figures depend on its size.", "The shares of the highest filled and the lowest empty state are means over any states that are degenerate with them. Those within 0.3 eV can differ, since a flatter band nearby can outweigh that state.", "The rest of the states lies in shells that aren't named, such as most elements' outer s, or in no orbital, as between the atoms. Most metals' empty p shells aren't projected on, so their neighbours' counts and shares take in part of that weight.", "The empty d shell of Ba is projected on for the shares, and not for the counts.", "The d shell of Ba is wide enough to take in part of the neighbours' states, so its weight in the filled states can be too high.", "These states are calculated without spin–orbit coupling, which would split Ba 5p.", "The remaining notes are on the crystal's structure and ground state.", "In our tests on five chlorides and bromides, the gap in r²SCAN with a U was up to 1.5 eV too narrow. We have tested no fluoride, whose gap may be several eV too narrow.", "r²SCAN+U can choose the wrong magnetic order, or give one to a crystal that really has none."], "caution": "The crystal's structure or ground state is in some doubt; see the notes after the results.", "structure": {"cell": {"a": 18.14, "b": 6.646, "c": 10.312, "beta": 117.21}, "sites": [["Ba", "8f", 0.1633, 0.1138, 0.1307], ["Cu", "4e", 0, 0.1485, 0.25], ["Cu", "8f", 0.0352, 0.3591, 0.6401], ["Cu", "8f", 0.1744, 0.3824, 0.4912], ["F", "8f", 0.0307, 0.0735, 0.6403], ["F", "8f", 0.0354, 0.3517, 0.1291], ["F", "8f", 0.0771, 0.3735, 0.8859], ["F", "8f", 0.11, 0.1466, 0.3953], ["F", "8f", 0.1417, 0.3397, 0.6438], ["F", "8f", 0.2233, 0.3614, 0.3638], ["F", "8f", 0.25, 0.4191, 0.1049]], "relaxed_in": "r²SCAN+U (U = 3 eV on Cu)", "starting_structure": "a measured one from the Crystallography Open Database"}, "values": {"filled_shells": {"Ba 5p": {"electrons_per_atom": 6.0, "centre_eV": -9.63, "lower_mark_eV": -9.7, "upper_mark_eV": -8.5}, "Cu 3d": {"electrons_per_atom": 9.1, "centre_eV": -2.83, "lower_mark_eV": -5.2, "upper_mark_eV": -0.8}, "F 2p": {"electrons_per_atom": 5.7, "centre_eV": -2.88, "lower_mark_eV": -5.0, "upper_mark_eV": -1.1}}, "shares_within_0.3_eV_of_the_valence_band_top_percent": {"Cu 3d": 54, "F 2p": 44, "the rest": 2}, "shares_within_0.3_eV_of_the_conduction_band_bottom_percent": {"Cu 3d": 78, "F 2p": 18, "the rest": 3}, "shares_of_the_highest_filled_state_percent": {"F 2p": 50, "Cu 3d": 49, "the rest": 2}, "shares_of_the_lowest_empty_state_percent": {"Cu 3d": 79, "F 2p": 15, "Ba 5d": 1, "the rest": 5}}, "ground_state": {"method": "r²SCAN+U", "program": "our DFT code", "energy_above_hull_meV_per_atom": 0, "magnetic_order": "antiferromagnetic"}, "notes_on_the_results": {"notes": ["The highest energy at which Ba 5p holds most of the states is −9.48 eV, and the next band begins 2.90 eV above that.", "The remaining notes are on the crystal's structure and ground state.", "The electrons with a U may settle in several states, and this is the lowest that a search found in this cell."]}, "run_times": {"this_property": ["Our DFT code, r²SCAN+U single point with density of states, 2 runs (42 atoms, 48 k-points, 486-point k-mesh for the density of states, spin-polarised): 14 to 15 min each on 16 vCPUs (AMD EPYC).", "Of these, the runs added for the analysis of the shells (methods run: r²SCAN+U) used 3.9 vCPU-hours.", "Of these, the runs added for the analysis of the band edges (methods run: r²SCAN+U) used 3.8 vCPU-hours.", "A calculation may also rest on runs that weren't added for it."]}}